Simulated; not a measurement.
{"what": "The passage of one Si atom through monolayer 1H-WSe₂ with two Se vacancies, one in each face and as close as they can be.", "series": ["Non-metal atoms through monolayer 1H-WSe₂ with two Se vacancies, one in each face and as close as they can be (the atom changes)", "Si atoms through openings in monolayer 1H-WSe₂ (the opening changes)", "Si atoms through sheets with two chalcogen vacancies, one in each face and as close as they can be (the sheet changes)"], "method": "Plane-wave PAW DFT in VASP 6.6.1, with Gaussian smearing of 0.01 eV, and a correction of the energy for the cell's dipole. Structures, and every value that names no other method, are from r²SCAN+rVV10 on Γ alone, at its own lattice constant. Structures, paths and vibrations are on quicker settings (450 eV, coarser grids and softer datasets), and the values under energies are single points at 500 eV. At each minimum and top the next lower total moment was tried too. So was the next higher, if the free guest and the empty sheet have that much, if moments were opposed, or if the gap for turning a spin was under 1.2 eV. Where a low-lying state had two or more unpaired electrons on separate atoms, one start with those opposed was tried as well. The values of HSE06+D3(BJ), rev-vdW-DF2, RPBE+D3(0) are single points at those structures, from r²SCAN+rVV10's lowest spin state and any of another total within 0.4 eV, and not their own minima or saddles. D3 is added by the library dftd3, with no three-body term. Each value under energies includes the change that r²SCAN+rVV10 gave on a shifted 2×2 k-mesh. The periodic cell is neutral, with one guest, and the sheet free-standing, with no substrate or field. Spin is collinear, with no spin–orbit coupling. Energies are static, with no zero-point or thermal terms, except where they say so.", "search": "The learned potential PET-MAD-S 1.6 proposed the structures: it dropped the atom on up to ten spots of each face (or of one, where they're alike) and put it at 16 random places in the sheet, all within 2.5 Å of the defect's middle, and relaxed 8 ways through, of which 1 had its minima relaxed in DFT. The minima and tops given here were then relaxed in r²SCAN+rVV10, with every atom free and the cell fixed, by our own optimiser. A hop's images were roughly relaxed across it, each with a spring to its proposed place, and its saddle was then converged with no spring. A saddle's order was tested only in the guest's own vibrations. The atom was also dropped into the widest channel in r²SCAN+rVV10 itself, and straight over the potential's best landing if that lay within the sheet and no other drop had reached it. The path is the lowest over all those hops, which may be joined through copies by symmetry. Hops that looked far lower than the highest weren't climbed. No path was tried on which the atom stays behind in place of one of the sheet's, or carries one away, so a lower route may exist.", "lab_check": "This kind missed its only measured barrier: r²SCAN+rVV10 gives 4.2 eV for H through flat graphene, four times the 1.0 eV that one lab infers for it (Sun et al., arXiv:1912.09220), perhaps of another process. H's binding to graphene is within 3% of a value inferred from its lifetime on graphite, and Si's bond in graphene's vacancy within 4% of its imaged length. Six of seven observed sites or moments are right. The exception is H on h-BN, which is seen on B in a thin film, and here rests unbonded. Nothing is checked for the chalcogenides, or for a barrier at a defect.", "known_errors": "The search can miss a lower path or minimum. Two random cases that were searched again, harder and from another seed, gave the same within 1 meV, which is too few to say how often. The cell's size is still untested for atoms. The other functionals are at the main one's lattice constant, so part of their spread is strain. In graphene and h-BN, RPBE gains about 0.8 eV for each Å by which the sheet's bonds lengthen in all, which can be most of a low barrier, and rev-vdW-DF2 a third of that. ", "definitions": "A minimum counts if the guest has pulled none of the sheet's atoms from its place and lies within 3.3 Å of the defect's axis, or else only where no other was found. A landing is the lowest such one that an atom dropped from that side relaxed into, which can lie within the sheet, or any lower one on the paths at over 2.2 Å from the middle on that side, if the way from there has the same top, or one that it slides on into, over humps of under 0.1 eV. A barrier is the path's top over that landing, so it leaves out the energy to get away again afterwards. The binding energy is the free atom's and the empty sheet's, less that of the deepest minimum that counts, which needn't lie on the path. A height is over the sheet's middle plane, as that lies about the atom.", "empty_sheet": {"cell": "W27Se52", "lattice_constant_A": 3.304, "faces_are_alike": true, "widest_straight_channel_radius_to_the_nuclei_A": 1.79, "cell_moment_muB": 0, "gap_between_the_cells_levels_at_Γ_eV": {"r²SCAN+rVV10": 1.29, "HSE06+D3(BJ)": 1.69}, "about": "It was relaxed from the lowest form that an earlier search, in our DFT code, had found from starts near the plain cut. One whose atoms have hopped to other sites could be lower.", "largest_move_as_the_opening_relaxed_A": 0.29}, "free_atom_moment_muB": {"r²SCAN+rVV10": 2.0, "HSE06+D3(BJ)": 2.0, "rev-vdW-DF2": 2.0, "RPBE+D3(0)": 2.0}, "outcome": "In r²SCAN+rVV10 the top lies 2.4 eV under the free atom, so the barrier and any rate are only those of moving between two bound sites, and not of getting free. From above the atom first stopped at a height of 2.0 Å, but a way with no hump of over 0.1 eV leads on from there to a minimum that is 0.76 eV lower, in r²SCAN+rVV10 on the quicker settings. So that minimum is taken as the landing. In r²SCAN+rVV10 the opening holds the atom 3.0 eV more tightly than the perfect sheet's face does, so getting away costs more than passing.", "energies": {"barrier_from_above_eV": {"r²SCAN+rVV10": 1.77, "HSE06+D3(BJ)": 1.78, "rev-vdW-DF2": 1.75, "RPBE+D3(0)": 1.71}, "binding_energy_eV": {"r²SCAN+rVV10": 4.21, "HSE06+D3(BJ)": 4.84, "rev-vdW-DF2": 4.04, "RPBE+D3(0)": 3.81}, "top_over_the_free_atom_eV": {"r²SCAN+rVV10": -2.44, "HSE06+D3(BJ)": -3.06, "rev-vdW-DF2": -2.3, "RPBE+D3(0)": -2.1}, "deepest_minimum_over_an_adatom_on_the_perfect_sheet_eV": {"r²SCAN+rVV10": -3.0, "HSE06+D3(BJ)": -3.46, "rev-vdW-DF2": -2.79, "RPBE+D3(0)": -2.5}, "top_over_an_adatom_on_the_perfect_sheet_eV": {"r²SCAN+rVV10": -1.23, "HSE06+D3(BJ)": -1.68, "rev-vdW-DF2": -1.04, "RPBE+D3(0)": -0.79}}, "agreement": {"barrier_from_above": "The 4 functionals span 0.070 eV (4% of r²SCAN+rVV10's value), and agree on the sign.", "binding_energy": "The 4 functionals span 1.03 eV (24% of r²SCAN+rVV10's value), and agree on the sign.", "top_over_the_free_atom": "The 4 functionals span 0.96 eV (39% of r²SCAN+rVV10's value), and agree on the sign."}, "the_guest's_vibrations_per_cm": {"about": "Harmonic, and negative where imaginary. The sheet is held still, so the top's lowest, which is taken as the one along the path, can be real. Those under about 100, or 200 for H, are within the noise.", "at_the_landing_from_above": [350, 419, 420], "at_the_top": [-267, 473, 477]}, "what_zero_point_energy_would_add_to_the_barrier_eV": -0.01, "rates": {"about": "Passages a second of an atom at the upper landing, by harmonic transition-state theory with no tunnelling: the prefactor times exp(−barrier/kT). The prefactor has only the guest's own vibrations and zero-point energy, with the sheet held still and soft or imaginary modes taken as at least 50 cm⁻¹, so it's rough, by a factor of ten or more. It leaves out getting away on the far side, and the atom's leaving, pairing or etching the sheet by easier ways.", "at_25_C": {"log10_of_the_prefactor_per_s": 12.9, "log10_of_the_rate_per_s": {"r²SCAN+rVV10": -17.0, "HSE06+D3(BJ)": -17.2, "rev-vdW-DF2": -16.7, "RPBE+D3(0)": -16.0}, "spread_in_decades": 1.2}, "at_400_C": {"log10_of_the_prefactor_per_s": 12.9, "log10_of_the_rate_per_s": {"r²SCAN+rVV10": -0.3, "HSE06+D3(BJ)": -0.4, "rev-vdW-DF2": -0.2, "RPBE+D3(0)": 0.1}, "spread_in_decades": 0.5}}, "landing_from_above": {"height_A": 1.23, "nearest_neighbours_A": {"W": [2.34, 2.34, 2.34]}, "moment_in_the_guest's_paw_sphere_muB": 0.0, "guest_bader_charge_e": 0.32, "largest_move_of_a_sheet_atom_A": 0.41, "sheet_bonds_opened": ["W–W from 2.80 to 3.49 Å", "W–W from 2.80 to 3.49 Å", "W–W from 2.80 to 3.49 Å"], "cell_moment_muB": 0, "gap_between_the_cells_levels_at_Γ_eV": {"r²SCAN+rVV10": 1.18, "HSE06+D3(BJ)": 1.57}}, "top_of_the_path": {"height_A": 0.0, "nearest_neighbours_A": {"W": [2.33, 2.33, 2.33]}, "moment_in_the_guest's_paw_sphere_muB": 0.0, "guest_bader_charge_e": 0.55, "largest_move_of_a_sheet_atom_A": 0.71, "sheet_bonds_opened": ["W–W from 2.80 to 4.02 Å", "W–W from 2.80 to 4.03 Å", "W–W from 2.80 to 4.03 Å"], "cell_moment_muB": 0, "gap_between_the_cells_levels_at_Γ_eV": {"r²SCAN+rVV10": 0.52, "HSE06+D3(BJ)": 1.0}, "energy_of_deforming_the_sheet_alone_eV": 4.7}, "path": {"about": "From above to below, in r²SCAN+rVV10 on the quicker settings and the coarser mesh. Energies count from the landing from above, and the images' include the smearing's entropy. Images are only roughly relaxed, on springs, and can lie a few per cent over a saddle. Of two humps in a hop that mirror each other only one was climbed.", "steps": [{"minimum_eV": 0.0, "height_A": 1.23, "nearest_neighbours_A": {"W": [2.34, 2.34, 2.34]}}, {"hop": "climbed", "top_eV": 1.68, "images_height_A": [1.23, 0.87, 0.45, -0.0, -0.46, -0.87, -1.23], "images_eV": [0.0, 0.26, 0.98, 1.68, 0.98, 0.26, 0.0], "images_cell_moment_muB": [0.0, 0.0, 0.0, 0.0, 0.0, 0.0, 0.0]}, {"minimum_eV": 0.0, "height_A": -1.23, "nearest_neighbours_A": {"W": [2.34, 2.34, 2.34]}}], "crosses_this_far_from_the_axis_A": 0.0}, "structures": {"about": "Cartesian positions in Å, from r²SCAN+rVV10, of the guest and then of 24 of the sheet's atoms about its way.", "cell": [[14.869, 8.585, 0.0], [-14.869, 8.585, 0.0], [0.0, 0.0, 17.0]], "empty": ["W 3.25 -1.88 0.00", "W 1.40 0.81 0.00", "Se 3.16 0.02 1.65", "Se 3.16 0.02 -1.65", "W 4.90 0.95 0.00", "W -1.40 0.81 0.00", "W -3.28 3.76 0.00", "Se -1.60 2.73 1.65", "Se -1.60 2.73 -1.65", "W 0.00 3.75 0.00", "Se 1.60 2.73 1.65", "Se 1.60 2.73 -1.65", "W 3.28 3.76 0.00", "W -1.62 -4.72 0.00", "W -3.25 -1.88 0.00", "Se -1.56 -2.75 1.65", "Se -1.56 -2.75 -1.65", "W 1.62 -4.72 0.00", "W 0.00 -1.62 0.00", "Se 1.56 -2.75 1.65", "Se 1.56 -2.75 -1.65", "W -4.90 0.95 0.00", "Se -3.16 0.02 1.65", "Se -3.16 0.02 -1.65"], "landing_from_above": ["Si 0.00 0.00 1.27", "W 3.26 -1.89 0.03", "W 1.75 1.01 0.08", "Se 3.33 0.02 1.72", "Se 3.26 -0.01 -1.65", "W 4.96 0.94 -0.01", "W -1.74 1.01 0.08", "W -3.29 3.83 -0.01", "Se -1.68 2.88 1.72", "Se -1.62 2.83 -1.65", "W 0.00 3.77 0.03", "Se 1.68 2.88 1.72", "Se 1.63 2.83 -1.65", "W 3.29 3.83 -0.01", "W -1.67 -4.76 -0.01", "W -3.26 -1.89 0.03", "Se -1.65 -2.90 1.72", "Se -1.64 -2.82 -1.65", "W 1.67 -4.76 -0.01", "W 0.00 -2.02 0.08", "Se 1.65 -2.90 1.72", "Se 1.64 -2.82 -1.65", "W -4.96 0.94 -0.01", "Se -3.33 0.01 1.72", "Se -3.26 -0.01 -1.65"], "top_of_the_path": ["Si 0.00 0.00 0.00", "W 3.25 -1.88 0.00", "W 2.01 1.16 0.00", "Se 3.35 -0.01 1.73", "Se 3.35 -0.01 -1.73", "W 5.01 0.89 0.00", "W -2.01 1.16 0.00", "W -3.27 3.90 0.00", "Se -1.67 2.91 1.73", "Se -1.67 2.91 -1.73", "W 0.00 3.76 0.00", "Se 1.67 2.91 1.72", "Se 1.67 2.91 -1.73", "W 3.27 3.90 0.00", "W -1.74 -4.78 0.00", "W -3.25 -1.88 0.00", "Se -1.68 -2.90 1.73", "Se -1.68 -2.90 -1.73", "W 1.74 -4.78 0.00", "W 0.00 -2.33 0.00", "Se 1.68 -2.90 1.73", "Se 1.68 -2.90 -1.73", "W -5.01 0.89 0.00", "Se -3.35 -0.01 1.73", "Se -3.35 -0.01 -1.72"]}, "run_times": ["r²SCAN+rVV10 relaxations of the perfect sheet's unit in VASP, at eight lattice constants (3 atoms): 619 s on 32 vCPUs (AMD EPYC).", "r²SCAN+rVV10 relaxation in VASP, with any trials of other spin states, 7 runs (79 to 80 atoms): 591 to 10,292 s each on 32 vCPUs (AMD EPYC, Intel Xeon).", "a search for resting places and paths, by the learned potential PET-MAD-S 1.6 (80 atoms): 1,073 s on 8 vCPUs (AMD EPYC).", "r²SCAN+rVV10 relaxation of one image across its path, in VASP, 8 runs (80 atoms): 2,474 to 8,246 s each on 16 vCPUs (AMD EPYC, Intel Xeon).", "r²SCAN+rVV10 search for the lowest crossing of two spin states, in VASP (80 atoms): 3,237 s on 32 vCPUs (AMD EPYC).", "r²SCAN+rVV10 search for a saddle in VASP, with the guest's vibrations and any trials of other spin states there (80 atoms): 6,953 s on 32 vCPUs (AMD EPYC).", "single points in VASP, with any trials of other spin states, by r²SCAN+rVV10, rev-vdW-DF2, RPBE+D3(0), 4 runs (1 to 80 atoms): 1,104 to 14,858 s each on 16 vCPUs (AMD EPYC, Intel Xeon).", "single points in VASP, with any trials of other spin states, by r²SCAN+rVV10, HSE06+D3(BJ), 3 runs (79 to 80 atoms): 3,016 to 14,578 s each on 32 vCPUs (AMD EPYC, Intel Xeon).", "single points in VASP, with any trials of other spin states, by r²SCAN+rVV10 (79 atoms): 9,061 s on 16 vCPUs (AMD EPYC).", "the guest's vibrations by finite differences, in r²SCAN+rVV10, in VASP (80 atoms): 2,171 s on 16 vCPUs (Intel Xeon).", "single points of the free guest in VASP, with no result as it ran out of memory: 784 s on 8 vCPUs (AMD EPYC).", "single points in VASP, with any trials of other spin states, by r²SCAN+rVV10, HSE06+D3(BJ) (1 atoms): 954 s on 8 vCPUs (AMD EPYC).", "single points in VASP, with any trials of other spin states, by r²SCAN+rVV10 (1 atoms): 328 s on 8 vCPUs (AMD EPYC)."]}